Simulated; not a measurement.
{"formula": "C10H10Br4I2N2O2U", "space_group": "P-1", "property": "effective masses", "method": {"name": "r²SCAN+rVV10 without spin–orbit coupling or phonons, as the bare bands' conductivity masses, averaged over each edge's carriers at 300 K", "program": "The DFT code and BoltzTraP2 26.3.1"}, "notes": ["A carrier's mass is the harmonic mean over directions.", "The distance to the next band is the least at one k-point, among the states within 0.1 eV of the edge.", "A density-of-states mass gives the effective density of states at 300 K, and can lie under the conductivity mass where a band isn't parabolic.", "Values are capped at 50 mₑ. A heavier mass is only rough, and the interpolation's noise can make it far too light.", "In reality an actinide's 5f bands are much changed by spin–orbit coupling and by correlation, which are left out, so the figures for any edge that is made of them are only a rough guide.", "Coordinates of k are in the reciprocal axes of the conventional cell.", "The remaining notes are on the crystal's structure and ground state.", "In a crystal of molecules, the gap in r²SCAN+rVV10 was typically 35 to 45% narrower than by G₀W₀ in our tests.", "With spin–orbit coupling a gap in r²SCAN+rVV10 is usually too narrow, so it needn't be nearer the real one than the gap without."], "caution": "Some of these results are doubtful; see the notes after them.", "values": {"electron_mass_mₑ": "over 50", "electron_masses_by_direction_mₑ": {"at 8° from the normal to the ac plane": "over 50", "at 2° from a": "over 50", "at 4° from the normal to the ab plane": "over 50"}, "electron_density_of_states_mass_mₑ": 28, "effective_density_of_conduction_states_at_300_K_per_cm3": 3.7e+21, "conduction_bottom_at": "zone-boundary point k = (0.5, 0.5, 0)", "distance_to_the_next_conduction_band_eV": 0.1, "hole_mass_mₑ": 12, "hole_masses_by_direction_mₑ": {"at 8° from c": 6.1, "at 15° from the normal to the bc plane": 20, "at 7° from the normal to the ac plane": 23}, "hole_density_of_states_mass_mₑ": 11, "effective_density_of_valence_states_at_300_K_per_cm3": 8.9e+20, "valence_top_at": "zone-boundary point k = (0.5, 0.5, 0)", "distance_to_the_next_valence_band_eV": 0.0}, "structure": {"cell": {"a": 7.645, "b": 8.284, "c": 8.592, "alpha": 88.56, "beta": 72.62, "gamma": 72.34}, "sites": [["N", "2i", 0.2496, 0.3244, 0.2545], ["H", "2i", 0.0948, 0.5107, 0.1394], ["H", "2i", 0.0941, 0.1137, 0.5749], ["H", "2i", 0.2221, 0.5004, 0.6738], ["H", "2i", 0.3784, 0.3291, 0.1745], ["H", "2i", 0.3993, 0.1397, 0.3735], ["U", "1a", 0, 0, 0], ["C", "2i", 0.0863, 0.6969, 0.5374], ["C", "2i", 0.0892, 0.5813, 0.6577], ["C", "2i", 0.0835, 0.4261, 0.2375], ["C", "2i", 0.0884, 0.2022, 0.4803], ["C", "2i", 0.2568, 0.2151, 0.3722], ["O", "2i", 0.0335, 0.0256, 0.1921], ["I", "2i", 0.3436, 0.7257, 0.3879], ["Br", "2i", 0.2648, 0.1768, 0.8521], ["Br", "2i", 0.302, 0.6856, 0.9301]], "relaxed_in": "r²SCAN+rVV10", "starting_structure": "a measured one from the Crystallography Open Database"}, "ground_state": {"method": "r²SCAN+rVV10", "program": "dft", "energy_above_hull_meV_per_atom": 202, "magnetic_order": "none"}, "notes_on_the_results": {"notes": ["Electrons, whose edge lies at the zone-boundary point k = (0.5, 0.5, 0): 1700 mₑ at 8° from the normal to the ac plane, 2800 at 2° from a and 6000 at 4° from the normal to the ab plane, with a harmonic mean of 2700. Their density-of-states mass, with all bands and valleys, is 28.1 mₑ. At the edge's own wavevector, the next band lies 0.10 eV higher. Among the states within 0.1 eV of the edge, that vertical distance is no smaller.", "HSE06 puts the valence top near k = (0.33, 0.56, 0.06), so the holes' masses may differ from these.", "The interpolation failed our checks on a uniform k-mesh of 120 points, so these masses are from one of 336, with any finer points near the band edges.", "The remaining notes are on the crystal's structure and ground state.", "Its volume ends 5% smaller than in the measured structure from which it began. The calculation leaves out thermal and zero-point expansion."], "on_the_method": {"known_error": "We have no test on crystals of molecules or on bands as narrow as its electrons' and holes', whose masses depend strongly on the functional, and whose real carriers often hop as small polarons."}}, "run_times": {"this_property": ["r²SCAN+rVV10 single point with band energies, 11 runs (31 atoms, 18 k-points): from 6 s (bands at 1 k-point) to 2.6 min (bands at 785 k-points) on 16 vCPUs (Intel Xeon), summing to 7.7 min.", "BoltzTraP2, band interpolation and Boltzmann transport, 2 runs (31 atoms, 11 bands): 5 s (323 irreducible k-points) and 26 s (1,166 irreducible k-points) on 4 vCPUs (Intel Xeon).", "Together these used 2.1 vCPU-hours."]}}